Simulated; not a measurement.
{"formula": "Cu", "space_group": "P6_3/mmc", "property": "Bader charges", "method": {"name": "r²SCAN, with Bader's analysis of the density", "program": "our DFT code", "known_error": "In our tests on over 100 crystals, our DFT code's and VASP's mean charges of an element differed by 0.01 e in the median, and by about 0.3 e at most, in perchlorates, where our DFT code's match a calculation with all the electrons."}, "notes": ["A Bader charge is not an oxidation state: in a salt it's usually smaller, and in an alloy it also counts how the atoms share the space.", "Our own script averages the atoms' charges, and gives any maximum of the density on a bond between two like atoms of a non-metal or metalloid to those atoms.", "Electrons between the atoms, as in an electride, count as an atom's unless the density has a maximum there."], "caution": "The crystal's structure or ground state is in some doubt; see the notes after the results.", "structure": {"cell": {"a": 2.527, "c": 4.14}, "sites": [["Cu", "2c", "1/3", "2/3", 0.25]], "relaxed_in": "r²SCAN", "starting_structure": "a calculated one from the Open Quantum Materials Database"}, "values": {"mean_charges_e": {"Cu": 0.0}, "mean_basin_volumes_Å3": {"Cu": 11.4}}, "ground_state": {"method": "r²SCAN", "program": "our DFT code", "energy_above_hull_meV_per_atom": 9, "magnetic_order": "none"}, "notes_on_the_results": {"notes": ["The remaining notes are on the crystal's structure and ground state.", "Another structure of this formula, a measured one (COD 9013014) in space group Fm-3m, lies 9 meV per atom below the crystal."]}, "run_times": {"this_property": ["Our DFT code, r²SCAN single point with Bader charges (2 atoms, 10,816 k-points): 8 s on 4 vCPUs (AMD EPYC)."]}}